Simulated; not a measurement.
{"formula": "HfAgZn", "space_group": "P-6m2", "property": "optical response and colour of a metal", "method": {"name": "r²SCAN", "program": "dft", "known_error": "In our tests on 21 metals, its reflectance near 633 nm missed the measured one by 4 percentage points in the median, but by 19 to 28 in copper, TiN and AuAl₂, and in an earlier test by 38 in VN."}, "notes": ["The spectrum is that of independent particles, without local fields or spin–orbit coupling. The free electrons' damping isn't calculated, but taken as 0.1 eV. The transitions between bands are smeared by 0.1 eV, and their lifetimes, which would smooth peaks and dips, are left out.", "A reflectance is a flat surface's at normal incidence, and the colour is that of its mirror reflection in daylight. They and ε are means over polarisations. The film is free-standing and has that mean ε, and the sunlight is AM1.5G. The sphere is far smaller than the wavelength, and a value for a range is a mean over photon energy.", "r²SCAN puts the filled d bands of Ag too high, so any transitions from them begin too low, in a true metal by some tenths of an eV.", "The lowest plasmon is taken as the first energy at which ε₁ rises through zero with an ε₂ under 2, or under 5 if that zero is sharp. The strongest peak of energy loss can lie far higher. Over 8 eV ε₁ often grazes zero, so the plasmon can be many eV wide, and another zero could have counted. Its energy hasn't been tested against measurement."], "values": {"unscreened_plasma_energy_of_free_electrons_eV": 5.14, "least_unscreened_plasma_energy_over_polarisations_eV": 3.61, "polarisation_of_plasmon_and_onset": "along c", "lowest_plasmon_eV": 13.65, "interband_onset_eV": null, "reflectance_percent": {"450 nm": 55, "550 nm": 62, "633 nm": 66, "650 nm": 66}, "permittivity_at_633_nm": {"ε1": -13, "ε2": 25}, "interband_ε2": {"0.5 eV": 54, "0.75 eV": 34, "1 eV": 25, "1.25 eV": 28, "1.5 eV": 27, "2 eV": 22, "3 eV": 11, "5 eV": 8.0}, "plasmonic_quality_−ε1/ε2_at_633_nm": 0.51, "colour_CIELAB": {"L*": 83, "a*": 0, "b*": 5, "C*": 6}, "sunlight_absorbed_by_an_opaque_piece_percent": 38, "daylight_through_a_10_nm_film_percent": 22, "width_of_hyperbolic_range_eV": 0.0, "absorption_of_a_small_sphere_in_water_um2_per_um3": {"400 to 700 nm": 15, "700 to 1350 nm": 4.3}, "mean_interband_ε2_from_800_to_2500_nm": 32}, "structure": {"cell": {"a": 4.553, "c": 2.912}, "sites": [["Hf", "1a", 0, 0, 0], ["Ag", "1d", "1/3", "2/3", 0.5], ["Zn", "1f", "2/3", "1/3", 0.5]], "relaxed_in": "r²SCAN", "starting_structure": "a calculated one from the Alexandria database"}, "ground_state": {"method": "r²SCAN", "program": "dft", "energy_above_hull_meV_per_atom": 91, "magnetic_order": "none"}, "notes_on_the_results": {"notes": ["The free electrons' plasma energy is 5.14 eV (3.6 across c and 7.3 along c). The plasmon is given for light polarised along c, where the crystal conducts best. That polarisation's ε₁ first rises through zero at 4.74 eV, but with an ε₂ of 3.9 that is too damped to count as a plasmon. With such a loss a zero counts only if its width is under a fifth of its energy, and this one's width is 1.24 eV. The lowest zero that is sharp, or has little loss, is the plasmon at 13.65 eV.", "Up to 8 eV, the mean ε₂ of the transitions between bands has local peaks of 34 at 1.8 eV, 7.9 at 5.0 eV and 9.7 at 6.3 eV. For light polarised along c, the ε₂ of the transitions between bands is already over 1 at 0.3 eV, the lowest energy that is looked at, so no onset is given. A clear window, in which it stays under 1 just above the plasmon, is looked for only where the plasmon lies under 5 eV.", "At 633 nm, by axis, ε is −2.9 + 23i across c and −32 + 27i along c. Depending on the polarisation, it reflects 58% across c and 81% along c, a contrast of 23 points.", "Between 0.5 and 5 eV, a small sphere of it in water absorbs with its most prominent peak at 4.20 eV, where its cross-section for each volume is 91 μm² per μm³ and ε is −3.1 + 3.1i for the polarisation that absorbs most. The sphere's plasmon needs ε₁ near −3.5 and a small ε₂.", "From 0.97 eV to 1.85 eV, ε₁ is negative for one polarisation and positive for another, and that is the widest of several such stretches. But to count as hyperbolic it has to be larger in size than ε₂ in both, and no such range is 0.05 eV wide. Within that stretch it comes nearest at 1.44 eV, where ε is 11 + 22i across c and −24 + 38i along c."]}, "run_times": {"this_property": ["r²SCAN single point with independent-particle optics (3 atoms, 1,500 k-points, 51 bands, k·p interpolation between the k-points): 51 s on 4 vCPUs (Intel Xeon)."]}}